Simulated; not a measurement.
{"formula": "C2H8Cl2MnN4O2", "space_group": "Iba2", "property": "effective masses", "method": {"name": "r²SCAN+rVV10 without spin–orbit coupling or phonons, as the bare bands' conductivity masses, averaged over each edge's carriers at 300 K", "program": "The DFT code and BoltzTraP2 26.3.1", "known_error": "We have no test on magnets or on bands as narrow as its electrons' and holes', whose masses depend strongly on the functional, and whose real carriers often hop as small polarons."}, "notes": ["A carrier's mass is the harmonic mean over directions.", "The distance to the next band is the least at one k-point, among the states within 0.1 eV of the edge.", "The moments are held in their order, which a real crystal may have lost at 300 K. Another order, even of nearly the same energy, can halve or double a heavy mass.", "Values are capped at 50 mₑ. A heavier mass is only rough, and the interpolation's noise can make it far too light.", "Coordinates of k are in the reciprocal axes of the conventional cell.", "The remaining notes are on the crystal's structure and ground state.", "Without a U, the gap in r²SCAN+rVV10 of a compound with moments on an open d shell can be several times too narrow.", "r²SCAN+rVV10 can choose the wrong magnetic order, or give one to a crystal that really has none."], "caution": "Some of these results are doubtful; see the notes after them.", "structure": {"cell": {"a": 8.901, "b": 12.64, "c": 7.122}, "sites": [["Mn", "4a", 0, 0, 0.0004], ["C", "8c", 0.0717, 0.2411, 0.0105], ["O", "8c", 0.0207, 0.165, 0.5097], ["N", "8c", 0.0352, 0.3323, 0.0955], ["N", "8c", 0.2034, 0.2344, 0.9213], ["H", "8c", 0.0645, 0.3377, 0.6622], ["H", "8c", 0.1064, 0.3947, 0.0983], ["H", "8c", 0.2294, 0.1629, 0.866], ["H", "8c", 0.2117, 0.2133, 0.4453], ["Cl", "8c", 0.2076, 0.0108, 0.2486]], "relaxed_in": "r²SCAN+rVV10", "starting_structure": "a measured one from the Crystallography Open Database"}, "values": {"electron_mass_mₑ": 34, "electron_masses_by_direction_mₑ": {"along a": 12, "along c": "over 50", "along b": "over 50"}, "electron_density_of_states_mass_mₑ": 20, "effective_density_of_conduction_states_at_300_K_per_cm3": 2.3e+21, "conduction_bottom_at": "Γ", "distance_to_the_next_conduction_band_of_its_spin_eV": 0.08, "hole_mass_mₑ": 9.7, "hole_masses_by_direction_mₑ": {"along c": 3.8, "along b": 41, "along a": "over 50"}, "hole_density_of_states_mass_mₑ": 13, "effective_density_of_valence_states_at_300_K_per_cm3": 1.1e+21, "valence_top_at": "near k = (0.45, 0.41, 0.53)", "distance_to_the_next_valence_band_of_its_spin_eV": 0.19}, "ground_state": {"method": "r²SCAN+rVV10", "program": "dft", "energy_above_hull_meV_per_atom": 25, "magnetic_order": "antiferromagnetic"}, "notes_on_the_results": {"notes": ["Electrons, whose edge lies at Γ: 12.3 mₑ along a, 190 along c and over 1800 along b, with a harmonic mean of 34.5. Their density-of-states mass, with all bands and valleys, is 20.2 mₑ. At the edge's own wavevector, the next band of its spin lies 0.21 eV higher. Among the states within 0.1 eV of the edge, that vertical distance falls to about 0.08 eV.", "Holes, whose edge lies at a point near k = (0.45, 0.41, 0.53): 3.75 mₑ along c, 41.2 along b and 58 along a, with a harmonic mean of 9.74. Their density-of-states mass, with all bands and valleys, is 12.7 mₑ. At the edge's own wavevector, the next band of its spin lies 0.61 eV lower. Among the states within 0.1 eV of the edge, that vertical distance falls to about 0.19 eV.", "HSE06 puts the valence top at zone-boundary point k = (0.5, 0, 0.5), so the holes' masses may differ from these.", "The remaining notes are on the crystal's structure and ground state.", "Its volume ends 5% smaller than in the measured structure from which it began. The calculation leaves out thermal and zero-point expansion."]}, "run_times": {"this_property": ["r²SCAN+rVV10 single point with band energies, 5 runs (38 atoms, 128 k-points, spin-polarised): from 36 s (bands at 1 k-point) to 2.6 min (bands at 320 k-points) on 16 vCPUs (AMD EPYC), summing to 8.9 min.", "BoltzTraP2, band interpolation and Boltzmann transport (38 atoms, 10 bands, 269 irreducible k-points): 5 s on 4 vCPUs (AMD EPYC).", "Together these used 2.4 vCPU-hours."]}}